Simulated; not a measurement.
{"formula": "LaPd5In2", "space_group": "Immm", "property": "relaxed structure and formation energy", "method": {"name": "r²SCAN", "program": "dft", "known_error": "On alloys and other crystals with few anions or none in our tests, it missed measured formation enthalpies by 0.05 eV per atom and volumes by 1.5% on average. Its competing phases and elements may have used any of our builds. Put on one zero, their energies agreed within 0.13 meV per atom in nine of ten, but about one magnetic run in fifty ended in another state."}, "notes": ["A learned potential took the relaxation's first steps, and DFT finished it. No distortion of lower symmetry was looked for, except any that an order of spins or orbitals brings, so the crystal may be unstable against one.", "The hull is built from a list of measured and predicted phases of these elements, in the same method. Most of those were relaxed by a learned potential and then loosely by DFT, which in a few left the potential's cell as it was.", "In our tests the cohesive energies of 22 transition metals missed by 0.4 eV per atom on average, and a compound carries its elements' errors in proportion.", "The states at the Fermi level are averaged over about 0.1 eV.", "A label such as Pd1 counts that element's sites, in the structure's order.", "The formation energy is relative to double hcp La, fcc Pd (ferromagnetic in r²SCAN, unlike the real metal; the moments lower that metal by about 10 meV per Pd atom) and tetragonal In.", "Our list of phases has no other structure of this formula, so none was compared."], "structure": {"cell": {"a": 4.263, "b": 5.771, "c": 12.786}, "sites": [["La", "2a", 0, 0, 0], ["Pd", "2d", 0.5, 0, 0.5], ["Pd", "8l", 0, 0.2371, 0.3864], ["In", "4j", 0.5, 0, 0.2856]], "relaxed_in": "r²SCAN", "before_relaxation": {"source": "a calculated one from the Alexandria database", "space_group": "Immm", "cell": {"a": 4.269, "b": 5.82, "c": 12.966}, "sites": [["La", "2a", 0, 0, 0], ["Pd", "2d", 0.5, 0, 0.5], ["Pd", "8l", 0, 0.2388, 0.387], ["In", "4j", 0.5, 0, 0.2855]]}}, "values": {"formation_energy_eV_per_atom": -0.662, "energy_above_hull_meV_per_atom": 62, "cohesive_energy_eV_per_atom": 4.32, "band_gap_eV": 0.0, "states_at_fermi_level_per_eV_per_atom": 0.39, "unenhanced_sommerfeld_coefficient_mJ_per_K2_per_mol_of_atoms": 0.92, "density_g_per_cm3": 9.51, "volume_Å3_per_atom": 19.66, "magnetic_order": "none", "dimensions_of_bonding": 3, "is_polar": false, "nearest_neighbours_Å": {"Pd–In": 2.67, "La–Pd": 2.89}, "neighbours": {"La": "10 Pd (2 at 2.89 and 8 at 2.99 Å)", "Pd1": "2 In at 2.74 Å, 2 La at 2.89 Å and 8 Pd at 2.92 Å [cuboctahedron]", "Pd2": "3 In (1 at 2.67 and 2 at 2.84 Å), 5 Pd at 2.74 to 3.03 Å and 2 La at 2.99 Å", "In": "7 Pd (2 at 2.67, 1 at 2.74 and 4 at 2.84 Å)"}, "shortest_distances_of_other_pairs_Å": {"In–In": 3.7, "La–In": 3.98}, "lowest_mixture_of_other_formulas": [{"formula": "Pd13In9", "space_group": "P-3m1", "share_of_atoms": 0.423, "formation_energy_eV_per_atom": -0.588, "structure_is_by_analogy": true}, {"formula": "La4Pd12In", "space_group": "Im-3m", "share_of_atoms": 0.42, "formation_energy_eV_per_atom": -0.834, "structure_is_from": "Alexandria"}, {"formula": "LaPd3In2", "space_group": "Pnma", "share_of_atoms": 0.157, "formation_energy_eV_per_atom": -0.795, "structure_is_by_analogy": true}], "energy_above_that_mixture_meV_per_atom": 62}, "notes_on_the_results": {"notes": ["No lower state came from starting with parallel spins."]}, "run_times": {"relaxation_and_ground_state": ["The learned potential PET-MAD, first guess at the structure, which DFT may not use (8 atoms): 12 s on 4 vCPUs (AMD EPYC).", "r²SCAN single point, 5 runs (8 atoms): from 11 s (64 k-points, spin-polarised) to 39 s (540 k-points) on 4 vCPUs, summing to 1.7 min.", "r²SCAN relaxation (8 atoms, 243 k-points, 5 steps): 6 s on 16 vCPUs (AMD EPYC).", "r²SCAN single point with band energies (8 atoms, 320 k-points, bands at 235 k-points): 33 s on 16 vCPUs (Intel Xeon).", "Together these used 18 vCPU-minutes."]}}